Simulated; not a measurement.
{"formula": "Na2Ta4O11", "space_group": "R-3c", "property": "relaxed structure and ground state", "method": {"name": "r²SCAN", "program": "dft", "spin_orbit_shift_from": {"band gap": "r²SCAN+SOC", "formation energy": "r²SCAN+SOC"}, "in_general": "The crystal is relaxed with density functional theory in a plane-wave PAW code, using r²SCAN, a meta-GGA functional, with spin. DFT starts from a learned potential's guess (PET-MAD or PET-OMat) where that lies near the starting structure, and from the starting structure too where the guess goes far. A few collinear magnetic orders are tried wherever a moment survives, and the relaxation keeps the starting symmetry unless such an order lowers it. All this is at 0 K, for perfectly ordered crystals, without zero-point energy, spin–orbit coupling, a Hubbard U or long-range dispersion forces.", "caveats": ["The edges weren't searched for, so the gap with spin–orbit coupling may be narrower."]}, "structure": {"cell": {"a": 6.212, "c": 36.685}, "sites": [["Na", "12c", 0, 0, 0.1655], ["Ta", "6b", 0, 0, 0], ["Ta", "18e", 0.3633, 0, 0.25], ["O", "12c", 0, 0, 0.0939], ["O", "18e", 0.752, 0, 0.25], ["O", "36f", 0.0319, 0.2775, 0.5307]], "relaxed_in": "r²SCAN", "starting_structure": "a measured one from the Crystallography Open Database", "before_relaxation": {"space_group": "R-3c", "cell": {"a": 6.198, "c": 36.56}, "sites": [["Na", "12c", 0, 0, 0.1676], ["Ta", "6b", 0, 0, 0], ["Ta", "18e", 0.3661, 0, 0.25], ["O", "12c", 0, 0, 0.0939], ["O", "18e", 0.75, 0, 0.25], ["O", "36f", 0.0327, 0.2723, 0.5309]]}}, "values": {"volume_Å3_per_atom": 12.02, "density_g_per_cm3": 7.69, "formation_energy_eV_per_atom": -2.994, "cohesive_energy_eV_per_atom": 6.83, "band_gap_eV": 4.01, "least_direct_gap_eV": 4.12, "formation_energy_with_spin_orbit_eV_per_atom": -2.99, "band_gap_with_spin_orbit_eV": 3.88, "magnetic_order": "none"}, "measured": ["Measured at 293 K: a = 6.198 Å and c = 36.560 Å (Revue de Chimie Minerale 22, 817, 1985; COD 1518102). The relaxed volume is 0.8% larger. In the measured cell, the relaxed fractional coordinates put every atom within 0.08 Å of its measured place."], "notes_on_the_results": {"notes": ["Relaxed Na₂Ta₄O₁₁: space group R-3c, 34 atoms in the primitive cell, 12.02 Å³ per atom, 7.69 g/cm³", "Neighbours: Na has 7 O (3 at 2.45, 1 at 2.63 and 3 at 2.72 Å). Ta1 has 6 O at 1.98 Å [TaO₆ octahedron]. Ta2 has 7 O (6 at 1.96 to 2.02 and 1 at 2.41 Å) [TaO₇ pentagonal bipyramid]. O1 has 3 Ta at 2.02 Å and 1 Na at 2.63 Å. O2 has 3 Ta (2 at 2.00 and 1 at 2.41 Å, the nearest two 156° apart). O3 has 2 Ta at 1.96 and 1.98 Å (135° apart) and 2 Na at 2.45 and 2.72 Å. The shortest Ta–Ta distance is 3.44 Å, Na–Ta 3.59 Å and Na–Na 3.59 Å.", "Formation energy: −2.994 eV per atom, from bcc Na (space group Im-3m), bcc Ta (space group Im-3m) and O₂ molecules.", "Magnetism: no moments survive from a start with parallel spins.", "Band gap (r²SCAN): 4.01 eV, indirect, from Γ to the zone-boundary point k = (0, 0.5, 1). The least direct gap is 4.12 eV, at the zone-boundary point k = (0, 0.5, 1). Here k is in the reciprocal axes of the conventional cell.", "Band gap in r²SCAN, with spin–orbit coupling: 3.88 eV, against 4.01 eV without it. The edges weren't searched for, so the gap with it may be narrower. With it the least direct gap is 4.06 eV.", "In r²SCAN the coupling raises the formation energy by 0.004 eV per atom, to −2.990."]}, "run_times": {"this_calculation": ["The learned potential PET-MAD, first guess at the structure, which DFT may not use (34 atoms): 15 s on 4 vCPUs (AMD EPYC).", "r²SCAN single point, 2 runs (34 atoms): 14 s (25 k-points) and 27 s (32 k-points, spin-polarised) on 4 vCPUs (AMD EPYC).", "r²SCAN single point (34 atoms, 100 k-points): 9 s on 16 vCPUs (AMD EPYC).", "r²SCAN relaxation (34 atoms, 32 k-points, 5 steps): 10 s on 16 vCPUs (AMD EPYC).", "r²SCAN single point with band energies, 2 runs (34 atoms, 32 k-points): 10 s (bands at 21 k-points) and 11 s (bands at 39 k-points) on 16 vCPUs (AMD EPYC).", "r²SCAN+SOC single point with band energies (34 atoms, 25 k-points, bands at 9 k-points): 19 s on 16 vCPUs (AMD EPYC).", "Together these used 19 vCPU-minutes."]}}